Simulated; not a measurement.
{"formula": "SrYb2(PO4)2·2H2O", "space_group": "C2/m", "property": "plasma frequency and Fermi velocity", "method": {"name": "r²SCAN", "program": "The DFT code and BoltzTraP2 26.3.1", "known_error": "In our tests on 28 metals, its plasma frequencies missed the measured ones by 13% in the median and were mostly too high, most of all in the magnets Fe and FeSn, at 1.7 and 2.6 times the measured."}, "notes": ["BoltzTraP2 interpolated the bands from 1970 irreducible k-points. The sums over the Fermi surface are at 300 K, without spin–orbit coupling. The plasma frequency is Drude's, unscreened. All electrons are taken to have one mean free path λ, which isn't calculated. Correlations that make electrons heavier are left out.", "The remaining notes are on the crystal's structure and ground state.", "r²SCAN binds trivalent Yb too weakly, by about 0.6 eV for each Yb atom beyond its usual error, and divalent YbCl₂ by 0.4, in our tests against measurement."], "caution": "Some of these results are doubtful; see the notes after them.", "values": {"plasma_frequency_eV": 0.74, "rms_fermi_velocity_1e5_m_per_s": 1.31, "resistivity_times_mean_free_path_1e-16_ohm_m2": 270, "lowest_plasma_frequency_eV": 0.66, "highest_plasma_frequency_eV": 0.81, "resistivity_times_mean_free_path_along_best_axis_1e-16_ohm_m2": 209, "resistivity_times_mean_free_path_along_worst_axis_1e-16_ohm_m2": 334}, "structure": {"cell": {"a": 9.159, "b": 6.673, "c": 7.759, "beta": 114.28}, "sites": [["Sr", "2a", 0, 0, 0], ["Yb", "4f", 0.25, 0.25, 0.5], ["H", "4i", 0.0598, 0, 0.6453], ["H", "4i", 0.2355, 0, 0.8032], ["P", "4i", 0.4032, 0, 0.1967], ["O", "4i", 0.1679, 0, 0.6527], ["O", "4i", 0.2754, 0, 0.9933], ["O", "4i", 0.3029, 0, 0.3204], ["O", "8j", 0.0085, 0.3097, 0.2398]], "relaxed_in": "r²SCAN", "starting_structure": "a calculated one from the Open Quantum Materials Database"}, "ground_state": {"method": "r²SCAN", "program": "dft", "energy_above_hull_meV_per_atom": 143, "magnetic_order": "none"}, "notes_on_the_results": {"notes": ["The plasma frequency is 0.81 eV along b, 0.72 at 4° from c and 0.66 at 4° from the normal to the bc plane, with a root mean square of 0.74. On their own k-mesh, these sums have 0.14 states per eV and atom at the Fermi level.", "The resistivity times λ is 209 × 10⁻¹⁶ Ω m² along b, 298 at 7° from [10−1] and 334 at 4° from [101], with a harmonic mean of 270.", "r²SCAN puts ytterbium's filled 4f states too high, so the real crystal may be a semiconductor, with no Fermi surface.", "In this method it has few carriers, whose number rests on a slight overlap of the bands, so these figures are only rough.", "The remaining notes are on the crystal's structure and ground state.", "r²SCAN puts ytterbium's filled 4f states too high, which often closes a gap. In that functional the crystal's electrons nearly fill whole bands, so the real one may well be a semiconductor.", "Spin–orbit coupling takes the ground state's density of states at the Fermi level from 0.17 to 0.00 per eV per atom."]}, "run_times": {"this_property": ["r²SCAN single point with band energies, 7 runs (19 atoms, 245 k-points): from 10 s (bands at 320 k-points) to 2.3 min (bands at 1,970 k-points) on 16 vCPUs, summing to 4.7 min.", "BoltzTraP2, band interpolation and Boltzmann transport, 4 runs (19 atoms, 15 bands): from 6 s (114 irreducible k-points) to 28 s (1,970 irreducible k-points) on 4 vCPUs (AMD EPYC), summing to 48 s.", "Together these used 78 vCPU-minutes."]}}